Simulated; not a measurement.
{"formula": "Hg2ZnS3", "space_group": "Cmc2_1", "property": "point defect", "of": {"defect": "Hg vacancy"}, "method": {"name": "r²SCAN supercell at one k-point, searched from several starting structures in PBEsol, corrected for its size, and set against HSE06's band edges", "program": "VASP 6.6.1, with our DFT code for the band edges and the permittivity, and pydefect 0.10.1 for the correction", "known_error": "This sort of defect wasn't checked systematically, but donors' levels deeper than 0.1 eV were 0.4 eV from measured ones on average, and anion vacancies' 0.6 eV; formation energies were 0.5 eV off for Schottky and Frenkel pairs, nearly all in halides, and a like calculation of neutral oxygen vacancies was 0.8 eV off."}, "notes": ["Charges from +4 to −2 were calculated, in a supercell of 48 atoms whose images lie 9.7 Å apart. There, at one mean-value k-point, away from Γ, VASP relaxed 51 defect structures with PBEsol, and then, with r²SCAN, the best at each charge that the defect held. A relaxation stops, often at its first step in the second functional, once it is predicted to gain under 4 meV more in the first or 8 meV in the second, and that gain is counted. One that runs out of steps may have up to 50 meV left. The size correction (after Kumagai and Oba) uses a static permittivity of 15.1 to 16.4 by axis."], "caution": "Some of these results are doubtful; see the notes after them.", "structure": {"cell": {"a": 12.163, "b": 7.035, "c": 6.626}, "sites": [["Hg", "8b", 0.1621, 0.1712, 0], ["Zn", "4a", 0, 0.3397, 0.4985], ["S", "4a", 0, 0.3579, 0.8524], ["S", "8b", 0.1558, 0.1774, 0.3876]], "relaxed_in": "r²SCAN", "starting_structure": "a calculated one from the Alexandria database"}, "values": {"host_band_gap_eV": 1.26, "stable_charges": [4, 2, -2], "further_charges_may_be_stable": true, "transition_levels": [{"charges": "+4/+2", "above_valence_band_eV": 0.28, "below_conduction_band_eV": 0.98}, {"charges": "+2/-2", "above_valence_band_eV": 0.58, "below_conduction_band_eV": 0.68}], "formation_energy_with_fermi_level_at_valence_band_top_eV": {"+4": 0.13, "+2": 0.68, "+1": 1.58, "0": 1.86, "-2": 3.0}, "formation_energy_with_fermi_level_in_mid_gap_eV": 1.74, "growth_for_these_energies": {"favours_the_defect": "most", "chemical_potentials_from_elements_at_0_K_eV": {"Hg": -0.48}, "in_equilibrium_with": ["the phases into which the crystal would decompose, in its place", "elemental S", "solid HgS from the Materials Project"]}, "opposite_growth": {"chemical_potentials_from_elements_at_0_K_eV": {"Hg": 0.0}, "in_equilibrium_with": ["the phases into which the crystal would decompose, in its place", "elemental Hg"], "adds_to_formation_energy_eV": 0.48}, "capture_of_a_carrier": {"charge_before": 1, "captures": "hole", "zero_phonon_line_eV": 0.9, "relaxation_energy_eV": 1.18, "mean_phonon_energy_meV": null, "huang_rhys_factor": null, "classical_barrier_to_nonradiative_capture_eV": null, "emission_peak_if_radiative_eV": null, "emission_width_at_300_K_eV": null}}, "ground_state": {"method": "r²SCAN", "program": "our DFT code", "energy_above_hull_meV_per_atom": 27, "magnetic_order": "none"}, "notes_on_the_results": {"notes": ["Aligned by the mean electrostatic potential, HSE06's valence-band top lies 0.38 eV below r²SCAN's, and its conduction-band bottom 0.24 eV above r²SCAN's, whose gap is 0.64 eV with the supercell's settings. These values leave out spin–orbit coupling, which narrows the ground state's gap by 0.02 eV. Unless it is said below, a deep level stays put while those edges move, so its depth changes by that edge's shift.", "The level (+4/+2) takes more than one electron at once, and there the charge +3 lies at most 0.28 eV higher (which is what a free hole adds to the charge of +2), so the size of any negative U isn't known. The level (+2/−2) takes more than one electron at once (negative U), and there the charge +1 lies 0.32 eV higher, 0 lies 0.02 eV higher and −1 lies 0.23 eV higher with its hole self-trapped (and its self-interaction taken out).", "At a charge of −2, its 4 nearest S (at first 2.57 Å away) move about 0.2 Å inwards. At a charge of +2, one S atom nearby moves 2.5 Å, into the empty site, and then has 2 S at 2.05 to 2.10 Å. At a charge of +4, one S atom nearby moves 2.2 Å, into the empty site, and then has 2 S at 1.97 to 2.12 Å, while one other S atom moves 2.2 Å towards the site, and 4 atoms have between them formed 3 S–S bonds of 1.97 to 2.13 Å.", "At a charge of 0 it or the atoms near it can rearrange, but the best such structure that was found misses being stable by 0.02 eV where it comes nearest: one S atom nearby moves 1.2 Å towards the site, and then has 1 S at 2.08 Å, while one other S atom moves 0.9 Å towards the site.", "These energies put the crystal 27 meV per atom above its competing phases of other formulas, which is within the functional's error, so it is taken as level with them, which narrows the chemical potentials' range or fixes them.", "At a charge of +1 the defect can capture a hole from the valence-band top, which frees 0.90 eV. The atoms then rearrange, by 26.5 amu^½ Å in mass-weighted distance, and give 1.18 eV to phonons, which is more than that, so it gives off no light. An atom moves by 1.5 Å or more, so that distance is too long if a like site lies nearer. By the forces that set off that motion, the phonons' mean energy is 3 meV, and so the Huang–Rhys factor is 464. The two states' parabolas cross 0.02 eV up, which is the classical barrier to capture without light. Any error in HSE06's gap passes into these energies. This capture is at the level (+2/+1), 0.90 eV above the valence-band top and 0.36 eV below the conduction-band bottom. That isn't among the levels above, since the state at a charge of +1 misses being stable by 0.32 eV where it comes nearest. In that state, with one unpaired electron and 79% of the atoms' spin on two S, one S atom nearby moves 1.4 Å, and then has 1 S at 1.98 Å, while one other S atom moves 0.9 Å. One pair of parabolas doesn't describe so long a move, so the phonons' energy, the Huang–Rhys factor and the barrier can't be trusted. In our tests in GaN, this method's emission peaks were 0.15 to 0.9 eV too low.", "At a charge of 0 or above, the vacancy's holes can bond the anions around it in many ways. So further starting structures brought those anions together, or moved one towards the empty site. The most promising new structures, if any, were also relaxed in r²SCAN, and count where it finds them clearly lower. A still lower one isn't ruled out. That near the valence-band top, and at so high a charge, (+4/+2) may not lie in the gap at all, given the error of the correction for the cell's size.", "With the Fermi level at the valence-band top, the formation energy is 2.65 eV at a charge of −1. By these runs that charge is never stable.", "The level (+4/+2) lies inside r²SCAN's own valence band, and would leave the gap if it moved with that edge to HSE06's. Only the nearest neighbours are listed, so longer bonds may be left out.", "The remaining notes are on the crystal's structure and ground state.", "Without spin–orbit coupling, a narrow gap in r²SCAN of a compound of Sb, Te, Hg or Tl can be too wide as well as too narrow."]}, "run_times": {"this_property": ["Our DFT code, r²SCAN single point (12 atoms, 36 k-points): 11 s on 4 vCPUs (AMD EPYC).", "Our DFT code, HSE06 single point (12 atoms, 64 k-points): 1.7 min on 16 vCPUs (AMD EPYC).", "Our DFT code, r²SCAN single point with band energies (12 atoms, 64 k-points, bands at 4 k-points): 15 s on 4 vCPUs (AMD EPYC).", "Our DFT code, r²SCAN DFPT Γ-point phonons, permittivity and Born charges with their ground state (12 atoms, 126 k-points, further k-points of its own for the field's response): 1.8 min on 16 vCPUs (AMD EPYC).", "pydefect, finite-size charge corrections, 57 runs: 2 to 6 s each on 4 vCPUs, summing to 3.0 min.", "Its runs, timed or not, include those on the perfect crystal, and any on an element, but not those behind its hull of competing phases."]}}